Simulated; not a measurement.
{"formula": "Cs5H3Br2", "space_group": "C2/m", "property": "spin–orbit splittings at the band edges", "method": {"name": "r²SCAN with spin–orbit coupling", "program": "dft", "known_error": "In our tests on 11 semiconductors with no atom heavier than tellurium, r²SCAN's split-off energies were typically 5% under the measured ones (in Carrier and Wei, arXiv:cond-mat/0403409), while its gaps are usually too narrow, and its spin splittings have had only one test against measurement (Sakano et al., arXiv:1205.3005)."}, "notes": ["The bands, and so the gap, were made self-consistent with spin–orbit coupling, with no atom moved.", "The crystal has an inversion, which with time reversal keeps every level twofold, so no band's spins are split.", "Coordinates of k are in the reciprocal axes of the conventional cell.", "The remaining notes are on the crystal's structure and ground state.", "The gap in r²SCAN+rVV10 is typically 20 to 30% too narrow, by our tests."], "structure": {"cell": {"a": 16.575, "b": 4.714, "c": 11.822, "beta": 125.26}, "sites": [["Cs", "2a", 0, 0, 0], ["Cs", "4i", 0.0827, 0, 0.4112], ["Cs", "4i", 0.304, 0, 0.1854], ["H", "2d", 0, 0.5, 0.5], ["H", "4i", 0.1153, 0, 0.8753], ["Br", "4i", 0.3289, 0, 0.7321]], "relaxed_in": "r²SCAN+rVV10", "starting_structure": "a calculated one from the Alexandria database"}, "values": {"r²SCAN_gap_without_the_coupling_eV": 3.22, "r²SCAN_gap_with_the_coupling_eV": 3.22, "valence_top_at": "zone-boundary point k = (0.5, 0.5, 0)", "conduction_bottom_at": "zone-boundary point k = (0.5, 0.5, 0)", "valence_spin_splitting_meV": 0, "valence_spin_splitting_coefficient_α_eV_Å": 0, "conduction_spin_splitting_meV": 0, "conduction_spin_splitting_coefficient_α_eV_Å": 0}, "ground_state": {"method": "r²SCAN+rVV10", "program": "dft", "energy_above_hull_meV_per_atom": 34, "magnetic_order": "none"}, "notes_on_the_results": {"notes": ["Without the coupling, neither edge is a threefold level that lies clear of the other bands, so no split-off energy is given."]}, "run_times": {"this_property": ["r²SCAN single point, 2 runs (10 atoms): 7 s (30 k-points) and 12 s (108 k-points) on 4 vCPUs (Intel Xeon).", "r²SCAN single point with band energies (10 atoms, 30 k-points, bands at 64 k-points): 19 s on 16 vCPUs (Intel Xeon).", "r²SCAN single point with band energies, 2 runs (10 atoms, 30 k-points): 15 s (bands at 47 k-points) and 15 s (bands at 15 k-points) on 4 vCPUs (Intel Xeon).", "r²SCAN+SOC single point with band energies (10 atoms, 30 k-points, with a search for the band edges over many further k-points): 28 s on 16 vCPUs (Intel Xeon).", "Together these used 16 vCPU-minutes."]}}